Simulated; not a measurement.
{"formula": "BaFe2Nb4O14", "space_group": "P-1", "property": "effective masses", "method": {"name": "r²SCAN+U without spin–orbit coupling or phonons, as the bare bands' conductivity masses, averaged over each edge's carriers at 300 K", "program": "The DFT code and BoltzTraP2 26.3.1"}, "notes": ["A carrier's mass is the harmonic mean over directions.", "The distance to the next band is the least at one k-point, among the states within 0.1 eV of the edge.", "The moments are held in their order, which a real crystal may have lost at 300 K. Another order, even of nearly the same energy, can halve or double a heavy mass.", "Values are capped at 50 mₑ. A heavier mass is only rough, and the interpolation's noise can make it far too light.", "These masses can depend strongly on the U, and with the same U two codes differed by a quarter in one of our tests. Real carriers in such a crystal may hop as small polarons, which are left out.", "The remaining notes are on the crystal's structure and ground state.", "In our tests on oxides, the gap in r²SCAN with a U missed measured ones by 0.5 eV on average, and was about as often too wide as too narrow.", "r²SCAN+U can choose the wrong magnetic order, or give one to a crystal that really has none."], "caution": "Some of these results are doubtful; see the notes after them.", "values": {"electron_mass_mₑ": 26, "electron_masses_by_direction_mₑ": {"at 12° from b": 12, "at 17° from the normal to the ab plane": 40, "normal to the bc plane": "over 50"}, "electron_density_of_states_mass_mₑ": 16, "effective_density_of_conduction_states_at_300_K_per_cm3": 1.7e+21, "distance_to_the_next_conduction_band_of_its_spin_eV": 0.0, "hole_mass_mₑ": 13, "hole_masses_by_direction_mₑ": {"at 6° from a": 9.6, "at 13° from c": 12, "at 9° from the normal to the ac plane": 22}, "hole_density_of_states_mass_mₑ": 11, "effective_density_of_valence_states_at_300_K_per_cm3": 9.6e+20, "distance_to_the_next_valence_band_of_its_spin_eV": 0.01}, "structure": {"cell": {"a": 6.525, "b": 6.722, "c": 8.925, "alpha": 109.93, "beta": 99.2, "gamma": 98.13}, "sites": [["Ba", "1a", 0, 0, 0], ["Fe", "2i", 0.299, 0.6296, 0.7832], ["Nb", "2i", 0.2975, 0.5001, 0.3573], ["Nb", "2i", 0.4664, 0.1621, 0.7992], ["O", "2i", 0.0135, 0.426, 0.2684], ["O", "2i", 0.281, 0.9028, 0.7413], ["O", "2i", 0.3089, 0.367, 0.8428], ["O", "2i", 0.3316, 0.4614, 0.5575], ["O", "2i", 0.3266, 0.7986, 0.0197], ["O", "2i", 0.3701, 0.2891, 0.1903], ["O", "2i", 0.3814, 0.786, 0.3554]], "relaxed_in": "r²SCAN+U (U = 2.5 eV on Fe)", "starting_structure": "a calculated one from the Materials Project"}, "ground_state": {"method": "r²SCAN+U", "program": "dft", "energy_above_hull_meV_per_atom": 147, "magnetic_order": "antiferromagnetic"}, "notes_on_the_results": {"notes": ["Electrons: 11.6 mₑ at 12° from b, 39.5 at 17° from the normal to the ab plane and 430 normal to the bc plane, with a harmonic mean of 26.4. Their density-of-states mass, with all bands and valleys, is 16.3 mₑ. At the edge's own wavevector, the next band of its spin lies 0.01 eV higher. Among the states within 0.1 eV of the edge, that vertical distance falls to zero.", "The magnetic cell is twice as large as the crystal's primitive cell. That folds the bands, so the next band can be the same one, brought from another wavevector."], "on_the_method": {"known_error": "We have no test on magnets or on bands as narrow as its electrons' and holes', whose masses depend strongly on the functional and the U, and whose real carriers often hop as small polarons."}}, "run_times": {"this_property": ["r²SCAN+U single point with band energies, 9 runs (42 atoms, 72 k-points, spin-polarised): from 52 s (bands at 7 k-points) to 4.5 min (bands at 160 k-points) on 16 vCPUs (AMD EPYC), summing to 24 min.", "BoltzTraP2, band interpolation and Boltzmann transport (42 atoms, 26 bands, 319 irreducible k-points): 9 s on 4 vCPUs (AMD EPYC).", "Together these used 6.5 vCPU-hours."]}}